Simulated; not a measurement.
{"formula": "LaMnGe2", "space_group": "Cmcm", "property": "plasma frequency and Fermi velocity", "method": {"name": "r²SCAN", "program": "The DFT code and BoltzTraP2 26.3.1", "known_error": "In our tests on 28 metals, its plasma frequencies missed the measured ones by 13% in the median and were mostly too high, most of all in the magnets Fe and FeSn, at 1.7 and 2.6 times the measured."}, "notes": ["BoltzTraP2 interpolated the bands from 759 irreducible k-points. The sums over the Fermi surface are at 300 K, without spin–orbit coupling. The plasma frequency is Drude's, unscreened. All electrons are taken to have one mean free path λ, which isn't calculated. Correlations that make electrons heavier are left out.", "These are the figures of the magnetic order that is given, and can change much with that order.", "The remaining notes are on the crystal's structure and ground state.", "r²SCAN can give a metal moments that are too large, or that the real one lacks, and can choose the wrong order."], "structure": {"cell": {"a": 4.288, "b": 18.602, "c": 4.265}, "sites": [["La", "4c", 0, 0.0994, 0.25], ["Mn", "4c", 0, 0.751, 0.25], ["Ge", "4c", 0, 0.3246, 0.25], ["Ge", "4c", 0, 0.4647, 0.25]], "relaxed_in": "r²SCAN", "starting_structure": "a calculated one, made by putting other elements into a structure from the Materials Project or the Crystallography Open Database and relaxing it with the learned potential PET-OMat"}, "values": {"plasma_frequency_eV": 2.24, "rms_fermi_velocity_1e5_m_per_s": 3.34, "resistivity_times_mean_free_path_1e-16_ohm_m2": 36.5, "lowest_plasma_frequency_eV": 1.94, "highest_plasma_frequency_eV": 2.71, "resistivity_times_mean_free_path_along_best_axis_1e-16_ohm_m2": 27.8, "resistivity_times_mean_free_path_along_worst_axis_1e-16_ohm_m2": 45.3}, "ground_state": {"method": "r²SCAN", "program": "dft", "energy_above_hull_meV_per_atom": 15, "magnetic_order": "antiferromagnetic"}, "notes_on_the_results": {"notes": ["The plasma frequency is 2.71 eV along c, 1.97 along a and 1.94 along b, with a root mean square of 2.24. On their own k-mesh, these sums have 0.36 states per eV and atom at the Fermi level.", "The resistivity times λ is 27.8 × 10⁻¹⁶ Ω m² along c, 41.6 along a and 45.3 along b, with a harmonic mean of 36.5."]}, "run_times": {"this_property": ["r²SCAN single point with band energies, 8 runs (16 atoms, 256 k-points, spin-polarised): from 31 s (bands at 55 k-points) to 2.2 min (bands at 320 k-points) on 16 vCPUs (AMD EPYC), summing to 11 min.", "BoltzTraP2, band interpolation and Boltzmann transport, 4 runs (16 atoms, 16 bands): from 3 s (55 irreducible k-points) to 7 s (759 irreducible k-points) on 4 vCPUs (AMD EPYC), summing to 19 s.", "Together these used 2.8 vCPU-hours."]}}